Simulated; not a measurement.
{"property": "adsorption energy", "adsorbate": "ZnEt2", "adsorbate_name": "diethylzinc", "adsorbate_formula": "C4H10Zn", "surface": "bare Mo(110)", "series": ["Adsorption of ZnEt2 on the close-packed faces of bare metals, changing the metal", "Adsorption of ZnEt2 on the metals, nitrides and oxides that meet in selective deposition, changing the surface"], "definition": "The energy of the slab with one adsorbate, less those of the relaxed clean slab and the free adsorbate, so that a negative one means binding. It has no zero-point, thermal or spin–orbit term.", "method": "Plane-wave PAW DFT, with a dipole correction and Gaussian smearing of 0.2 eV, extrapolated to none. r²SCAN+rVV10 relaxed the slabs at a cutoff of 570 eV with a Γ-centred 3×3 mesh. rev-vdW-DF2 and vdW-DF2 each relaxed the lowest structure and its references again, with no search of its own (so a looser form may be lower in it) and with the slab scaled to its own lattice, at 510 eV (570 for vdW-DF2). The free adsorbate is in a box, at Γ with 0.01 eV of smearing, relaxed from a conformer that the learned potential OrbMol chose. The DFT code's cutoffs are the middle of a smooth edge, and its single points have its search for lower electronic states. The slab's runs have no spin.", "slab": "The slab was cut from the bulk crystal, with 4 atomic layers. The lowest 2 are held at the bulk's places. Its cell has 64 Mo, and one adsorbate on one side, which is 0.89 per nm².", "search": "The learned potential PET-MAD with D3 and another learned potential proposed poses from 240 starts and 72 further moves. DFT took a few steps in 13 trials, and went on to relax 7. The search was for the whole molecule, and didn't look for its reactions, whose products may lie much lower. Starts were put in contact, so a barrier may lie between the gas and a structure here.", "known_errors": "Against 16 measured energies of NH₃ and small organic molecules on Cu, Ag, Au and Pt, r²SCAN+rVV10 failed our check. It missed them by 0.22 eV on average (31% of their mean), always binding too strongly, and changes between like cases by 0.22 eV (42%). The other methods' errors in the energies were 11% in rev-vdW-DF2, 34% in vdW-DF2 and 55% in RPBE (4 cases). None of those adsorbates had Zn. Against the RPA on its own structures, on Cu, Ru, Mo and TiN, r²SCAN+rVV10 bound molecules more strongly by 0.42 eV on average (44%, in 38 cases), and atoms and radicals by 0.45 eV (12%, in 17). rev-vdW-DF2 did so by 21% and 13%. In 70 random cases, two searches that were at least as thorough as this one differed by over 0.05 eV in five (by up to 1.2 eV, or about 50%), and in a sixth only one of them found a minimum with the molecule whole. So a lower structure is missed in a few per cent or more. In 25 cases, 1.3 to 2 times the area moved the energy by 0.02 eV on average (1%), and 0.19 at most. On ten metallic faces two more held layers moved CO's and O's energies by 0.06 eV on average (2%), and by 0.13 at most.", "adsorption_energy_eV": {"r²SCAN+rVV10": -2.04, "rev-vdW-DF2": -1.69, "vdW-DF2": null}, "why_null": {"vdW-DF2": "It didn't keep this form in that functional. It is split into C2H5Zn (bonded to the surface's Mo) and C2H5 (bonded to the surface's Mo). Within the adsorbate 1 Zn–C bond opened."}, "agreement": "The 2 functionals agree on the sign. They span 0.35 eV, or 17% of r²SCAN+rVV10's value.", "lower_product_from_another_start": {"about": "So in r²SCAN+rVV10 the whole adsorbate is at best metastable. The barrier to this wasn't calculated and may be high, and other products may lie lower.", "binding": "It is split into C2H5Zn (bonded to the surface's Mo) and C2H5 (bonded to the surface's Mo). Within the adsorbate 1 Zn–C bond opened.", "energy_from_the_same_zero_eV": {"r²SCAN+rVV10": -2.92, "rev-vdW-DF2": -2.57, "vdW-DF2": -1.6}}, "log10_of_the_desorption_rate_per_s": {"about": "Only an estimate, which takes the binding energy for the barrier. Its prefactor of 1e16 per second is assumed, and could be off by two or three powers of ten. Each 0.1 eV of error in the energy is about another, and r²SCAN+rVV10 mostly binds too strongly, so the true rate is probably higher, and may lie outside the range. A reaction may come first.", "150 °C": {"r²SCAN+rVV10": -8, "range_over_the_functionals": [-8, -4]}, "300 °C": {"r²SCAN+rVV10": -2, "range_over_the_functionals": [-2, 1]}}, "in_r²SCAN+rVV10": {"geometry": {"about": "A bond here is a distance within 0.4 Å of the sum of two covalent radii, or 0.3 Å with H.", "binding": "Its Zn is bonded to 4 Mo of the surface; 1 of its C is bonded to 1 Mo of the surface.", "bonds_to_the_surface": {"adsorbate Zn (which had bonds to 2 C) to surface Mo": {"ang": [2.58, 2.58, 3.03, 3.1], "bond_index_ICOBI": [0.2, 0.18, 0.1, 0.06]}, "adsorbate C (which had bonds to 1 C, 2 H and 1 Zn) to surface Mo": {"ang": [2.37], "bond_index_ICOBI": [0.49]}}, "height_of_its_lowest_Zn_over_the_outermost_Mo_ang": 2.09, "its_most_changed_bonds_free_and_adsorbed_ang": {"Zn–C": [[1.93, 2.209], [1.93, 1.982]], "C–H": [[1.092, 1.122], [1.096, 1.115], [1.096, 1.093], [1.094, 1.097]], "C–C": [[1.534, 1.523], [1.534, 1.525]]}, "angles_free_and_adsorbed_deg": {"at its bonded Zn": [[179.8], [125.1]]}, "largest_move_in_the_slab_but_for_H_ang": {"Mo": 0.16}, "shortest_distance_to_its_periodic_images_ang": 6.28}, "parts_of_the_energy_eV": {"straining_the_slab": 0.17, "straining_the_adsorbate": 1.54, "between_its_periodic_images_without_the_slab": 0.0, "joining_the_two_in_those_shapes": -3.75}, "rVV10's_term_within_the_whole_eV": -0.59, "bader_charges_e": {"net_on_the_adsorbate's_atoms": -0.44, "at_its_closest_bonds_before_and_after": {"adsorbate C (which had bonds to 1 C, 2 H and 1 Zn)": [-0.31, -0.39], "adsorbate Zn (which had bonds to 2 C)": [0.78, 0.37], "surface Mo": [-0.07, 0.02]}}, "dipole_of_the_free_adsorbate_debye": 0.04, "work_function_clean_and_covered_eV": [4.74, 4.21], "d_band_centre_of_the_clean_site_from_the_fermi_level_eV": {"Mo": -0.22}, "other_relaxed_structures": [{"binding": "Its Zn is bonded to 3 Mo of the surface; 2 of its C are each bonded to 1 Mo of the surface.", "closest_bonds": ["adsorbate Zn (which had bonds to 2 C) to surface Mo, 2.56 Å", "adsorbate Zn (which had bonds to 2 C) to surface Mo, 2.57 Å"], "energy_from_the_same_zero_eV": -2.02}, {"binding": "Its Zn is bonded to 2 Mo of the surface.", "closest_bonds": ["adsorbate Zn (which had bonds to 2 C) to surface Mo, 2.62 Å", "adsorbate Zn (which had bonds to 2 C) to surface Mo, 2.62 Å"], "energy_from_the_same_zero_eV": -1.83}], "structure": {"about": "In Å, from the slab's nearest atom, with z along the outward normal.", "cell_ang": [[10.891, 0.0, 0.0], [-3.63, 10.268, 0.0], [0.0, 0.0, 31.0]], "adsorbate": ["Zn -0.03 -3.97 2.06", "C -2.16 -4.12 4.02", "C -1.06 -4.99 3.41", "H -2.68 -4.65 4.83", "H -1.76 -3.20 4.45", "H -2.91 -3.84 3.28", "H -1.47 -5.91 2.99", "H -0.31 -5.29 4.15", "C 0.25 -0.77 2.76", "C 1.00 -2.05 2.43", "H -0.83 -0.89 2.72", "H 0.51 -0.36 3.74", "H 0.54 0.08 2.09", "H 2.09 -1.87 2.42", "H 0.91 -2.71 3.32"], "nearest_atoms_of_the_slab": ["Mo 0.00 0.00 0.00", "Mo 0.93 -2.57 0.11", "Mo -0.93 -5.20 -0.02", "Mo 3.66 -2.58 -0.05", "Mo 1.82 -5.15 -0.03", "Mo -1.83 -2.60 -0.06", "Mo 2.76 0.00 -0.09", "Mo -2.73 -0.03 -0.05", "Mo 1.82 2.56 -0.04", "Mo -0.91 2.56 -0.05", "Mo -3.65 -5.15 -0.04", "Mo -2.72 -7.72 -0.05", "Mo 0.01 -7.73 -0.05"]}}, "as_the_other_functionals_relaxed_it": {"rev-vdW-DF2": {"lattice_longer_by_percent": 0.1, "binding": "Its Zn is bonded to 4 Mo of the surface; 1 of its C is bonded to 1 Mo of the surface; 1 of its H is bonded to 1 Mo of the surface.", "bond_from_its_Zn_to_Mo_ang": 2.61}}, "orbital_levels_from_the_vacuum_eV": {"about": "An empty level within 1.2 eV of the vacuum is left out.", "r²SCAN+rVV10": {"free_adsorbate": {"highest_filled": -5.64}}}, "runs_below": "They are those on the slab with its adsorbate, and any that ran out of memory. The references' had like inputs, and are left out with their warnings. The first steps were stopped after six on purpose, which the DFT code can call a failure.", "run_times": ["run in the DFT code that needed more memory, 3 runs: 34 to 113 s each on 8 vCPUs (AMD EPYC).", "relaxations with a learned potential, and not DFT, 2 runs (79 atoms): 1 to 37 s each on one shared H100.", "anneals by molecular dynamics, and relaxations with a learned potential, and not DFT (79 atoms): 41 s on one shared H100.", "search for poses with the learned potential PET-MAD-S 1.6.0 and D3 (79 atoms): 833 s on 16 vCPUs (AMD EPYC).", "r²SCAN+rVV10 first steps from several poses in the DFT code, 4 runs (79 atoms): 948 to 1,531 s each on 8 vCPUs (AMD EPYC).", "r²SCAN+rVV10 relaxation, 7 runs (79 atoms): 140 to 1,866 s each on 8 vCPUs (AMD EPYC).", "r²SCAN+rVV10 single point, 5 runs (79 atoms): 176 to 318 s each on 16 vCPUs (AMD EPYC).", "rev-vdW-DF2 relaxation, 2 runs (79 atoms): 395 to 689 s each on 8 vCPUs (AMD EPYC).", "rev-vdW-DF2 single point, 2 runs (79 atoms): 56 to 65 s each on 16 vCPUs (AMD EPYC).", "vdW-DF2 relaxation, 2 runs (79 atoms): 436 to 1,667 s each on 16 vCPUs (AMD EPYC).", "vdW-DF2 single point, 2 runs (79 atoms): 66 to 69 s each on 16 vCPUs (AMD EPYC)."]}